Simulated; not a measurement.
{"formula": "Hg3BeTe4", "space_group": "I-42m", "property": "lattice thermal conductivity", "of": {"temperature_K": 600}, "method": {"name": "the phonons' Boltzmann equation with three-phonon, four-phonon and isotope scattering, and wave-like tunnelling between branches, on forces from r²SCAN+rVV10", "program": "The DFT code, phono3py 4.13 and FourPhonon 1.3, with our own scripts for the force constants", "known_error": "In our tests near 300 K, some in PBEsol, crystals that were too anharmonic for this method or had imaginary modes came out at 0.3 to 4 times the measured value."}, "notes": ["Hg and Be are ordered here on sites with like surroundings, over which a real sample may mix them at random. The conductivity is the ordered model's. Scattering by disorder is left out, so the disordered alloy's may be several times lower, above all where it mixes unlike masses.", "An element's sites are numbered in the order in which the structure lists them.", "Wavevectors q are in the reciprocal axes of the conventional cell.", "The values leave out spin–orbit coupling.", "The remaining notes are on the crystal's structure and ground state.", "The ground state's two gaps alone don't show whether spin–orbit coupling has inverted the bands.", "With spin–orbit coupling a gap in r²SCAN+rVV10 is usually too narrow, unless the bands are inverted, so it needn't be nearer the real one than the gap without."], "caution": "Some of these results are doubtful; see the notes after them.", "values": {"conductivity_W_per_m_K": null}, "structure": {"cell": {"a": 6.3, "c": 12.514}, "sites": [["Hg", "2a", 0, 0, 0], ["Hg", "4d", 0, 0.5, 0.25], ["Be", "2b", 0, 0, 0.5], ["Te", "8i", 0.2239, 0.2239, 0.3861]], "relaxed_in": "r²SCAN+rVV10", "starting_structure": "a calculated one from the Alexandria database"}, "ground_state": {"method": "r²SCAN+rVV10", "program": "dft", "energy_above_hull_meV_per_atom": 14, "magnetic_order": "none"}, "notes_on_the_results": {"notes": ["The conductivity isn't settled, since in displacements as large as thermal motion's at 600 K the cubic forces are 34.9% of the harmonic ones, and we trust force constants of the lattice at rest only up to 30%. The fitted force constants give no imaginary phonon.", "Its phonons' widths are on average 16.4% of their frequencies, counting none as over 100%, where we trust this perturbation theory only up to 8%. Without four-phonon scattering, whose calculated rates are unsure once they are so high, the mean width would be 9.8%. The solution itself came to 0.35 W/(m K), as a mean over directions. That and the figures below may be far off, and count as no values. In our tests, crystals that were too anharmonic mostly came out at 0.4 to 0.9 times their measured conductivities, but CuI at 4 times. The force constants were fitted to the forces in 140 randomly displaced supercells, with Born charges found by perturbation theory with r²SCAN.", "By direction, the solution came to 0.36 W/(m K) in the plane of a and b, and 0.31 along c.", "The heat capacity is 1.32 MJ/(m³ K). In displacements as large as classical thermal motion's, the cubic forces are 35% of the harmonic ones. The strongest bonds set that figure, which says little of a loosely held atom. Over all the modes, most of which carry little heat, the phonons' widths are on average 16.4% of their frequencies, and would be 9.8% without four-phonon scattering. Four-phonon collisions make 46% of the scattering of those that carry the heat.", "Half of the heat is carried by phonons below 14 cm⁻¹, and nine tenths below 60, in a spectrum that reaches 428 and whose widest gap runs from 156 to 407. Half is carried by free paths of over 19 nm, in modes that hold 0.22% of the heat capacity. Half is carried by phonons that are faster than 1.3 km/s, and half by those that live longer than 13 ps. These medians follow whichever modes still carry the heat, so more scattering can raise them.", "By frequency, in steps of 10 cm⁻¹ from zero, the shares of the heat are 35, 29, 7, 6, 4, 8, 5 and 1%, with 4% above 80. By branch, counted from the lowest at each wavevector, the first 6 carry 40, 22, 5, 1, 3 and 8%, and the other 18 together 21%.", "These are the 8 modes with the largest shares of the heat on this mesh of 1,210 wavevectors, each with its number of equivalent wavevectors, its frequency, speed and lifetime, and their joint share: branch 1 at q = (1/11, 0, 0), ×4, 8 cm⁻¹, 1.7 km/s, 96 ps, 11.9%; branch 1 at q = (1/11, 0, 1/5), ×8, 8 cm⁻¹, 1.1 km/s, 68 ps, 6.7%; branch 2 at q = (1/11, 0, 0), ×4, 8 cm⁻¹, 1.5 km/s, 65 ps, 6.6%; branch 1 at q = (1/11, 1/11, 0), ×4, 8 cm⁻¹, 1.1 km/s, 96 ps, 4.7%; branch 1 at q = (1/11, 1/11, 1/5), ×8, 11 cm⁻¹, 1.1 km/s, 44 ps, 4.0%; branch 2 at q = (1/11, 1/11, 1/5), ×8, 11 cm⁻¹, 1.1 km/s, 31 ps, 2.9%; branch 2 at q = (0, 0, 1/5), ×2, 9 cm⁻¹, 1.5 km/s, 44 ps, 2.7%; branch 1 at q = (0, 0, 1/5), ×2, 9 cm⁻¹, 1.5 km/s, 44 ps, 2.7%. The modes nearest Γ also stand for the longer waves that the mesh misses, so their shares, and those of the lowest frequencies, depend on the mesh. The four-phonon rates are sampled at random, so the lifetime and share of a mode that is scattered mostly that way can be far off.", "It would be 176% higher without four-phonon scattering, the same with one isotope of each element, and the same by relaxation times, which treat every collision as resisting the flow. The rise without four-phonon scattering is more than those collisions' share suggests, partly since it rests on modes with little other scattering, which are sampled coarsely. Tunnelling between modes gives 37% of it, or 0.13 W/(m K), which is left out of the shares of the heat above. Our own correction for the longest sound waves, which phono3py's mesh samples poorly, gives 12% of the conductivity. In grains of 100 nm, whose walls scatter every phonon, it is 0.28 W/(m K), or 80% as much. Of the heat in those grains, tunnelling aside, half is carried below 19 cm⁻¹ and nine tenths below 64, and the lowest three branches carry 55%. With the bulk crystal's tunnelling, the conductivity within such a grain is 0.30 W/(m K) along a, 0.30 along b and 0.26 along c. Tunnelling isn't calculated again for the mean values without four-phonon scattering, with one isotope of each element and in grains, but is held at 0.13 W/(m K).", "By the fitted force constants, the lowest optical mode at Γ is 19 cm⁻¹, moving the atoms mostly perpendicular to c, with 75% of its kinetic energy on Hg (40% on Hg1 and 36% on Hg2) and 24% on Te; and the lowest mode of the waves that double the cell, at the zone-boundary point q = (0, 0, 1), is 16 cm⁻¹, with 75% of its kinetic energy on Hg (75% on Hg2) and 25% on Te. Under 40 cm⁻¹ the fit can be off by tens of cm⁻¹, and can hide a weak instability.", "At 600 K its phonons are strongly damped. Heat then also shifts their frequencies, which is left out, and can change the value by a third or more.", "A separate calculation of its harmonic spectrum, by frozen waves, found no imaginary mode at its own wavevectors.", "The remaining notes are on the crystal's structure and ground state.", "In r²SCAN+rVV10, a gap as narrow as this crystal's is often half the real one, or less."]}, "run_times": {"this_property": ["Drawing of randomly displaced supercells: 1 s on 4 vCPUs (AMD EPYC).", "r²SCAN+rVV10 single point, 144 runs: from 18 s (32 atoms, 16 k-points) to 61 s (24 atoms, 75 k-points) on 16 vCPUs (AMD EPYC), summing to 78 min.", "r²SCAN DFPT permittivity and Born charges with their ground state (8 atoms, 147 k-points, further k-points of its own for the field's response): 54 s on 16 vCPUs (AMD EPYC).", "phono3py and FourPhonon, phonon Boltzmann transport with three-phonon scattering and randomly sampled four-phonon processes, after a fit of force constants to given forces (8 atoms, 1,210 three-phonon q-points): 3.0 min on 16 vCPUs (AMD EPYC).", "Together these used 22 vCPU-hours."]}}